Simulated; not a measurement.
{"step": "cyclo[C(CH2CH3)(O)CHCHCHCH]* → CH3CH2C(O)CHCHCHCH*", "face": "Mo(110)", "about": "Part of a network of reactions for the thermal atomic layer deposition of Mo on itself. The slab was cut from the crystal at rev-vdW-DF2's lattice (a = 3.149 Å), and is 6.7 Å thick, with its lowest 50% of atoms held. In rev-vdW-DF2's tests of this slab with Cl, CO and an adatom, a finer k-mesh than the energies' moved an energy of adsorption by up to 0.03 eV (1.5%), a wider cell (where the site was the same) by 0.02 eV (0.8%), and more held layers by 0.02 eV (0.9%), where the percentages are of those energies' mean size. ", "method": "Plane-wave PAW DFT in our DFT code. rev-vdW-DF2 made the structures and vibrations, from starts that learned potentials proposed, and r²SCAN+rVV10, optB88-vdW and RPBE are single points on those structures. optB88-vdW is close kin to rev-vdW-DF2, so their agreement shows little, and RPBE has no dispersion, so it binds large fragments too weakly. A star marks what is adsorbed. Each fragment is alone in its cell on a clean face, where a film that grows is crowded and rough. Energies are electronic, with no zero-point energy unless they say so. The slab is Mo64, with its lowest 32 atoms held, in a cell of 1.12 nm² by 25 Å, with a dipole correction. Its k-mesh is 2×2 shifted for structures and 3×3 for energies, which are extrapolated from a Gaussian smearing of 0.2 eV. Each energy had a search for lower electronic states. rev-vdW-DF2's also tested for a magnet, and the other methods have spin only where it found one. Wavenumbers are with the slab held still, so by the reduced mass the stretch of a bond to one of its atoms is too low, by up to about half where that atom is much the lighter. Reactants and products are each at their lowest found, and apart, from runs that aren't among those timed here. Atoms count as bonded within 1.22 times the sum of their covalent radii plus 0.1 Å, and hollows of different stacking aren't told apart.", "search": "The learned potential PET-MAD began 18 scans and 40 guesses with the bonds half made, and refined the lowest, which it also tried at 24 other places. Another learned potential climbed from 32 copies of the lowest tops. DFT tried 4 of the lowest paths, and a lower one may exist. Moves between sites and conformers are taken to be faster than the step. One calculator jumped between all these structures, which is the likely cause of any warning on its trajectory's energy.", "known_errors": ["Against 15 barriers of small molecules on Ru, Rh, Ir and NiAl, derived from measurements (three are those of functionals that match molecular beams, one of them RPBE), the mean absolute error was 0.41 eV (46% of the mean size) in rev-vdW-DF2, 0.50 (55%) in r²SCAN+rVV10, 0.35 (39%) in optB88-vdW and 0.16 (18%) in RPBE. On average rev-vdW-DF2 put the 7 from the gas 0.56 eV (77%) too low, the 5 splittings on the surface 0.29 eV (31%) too low and the 3 recombinations 0.28 eV (22%) too high. In rev-vdW-DF2, 29 differences between them of over 0.2 eV (0.87 on average) were 58% off, and 86% had the right sign. So rev-vdW-DF2 missed our pass mark (0.2 eV and 25%, with differences under 50% off and 85% right in sign). RPBE met it. Trends between faces are barely tested. No measured case had a halogen, a precursor or a large ligand, or was on Mo or a silicide.", "A random 162 steps were searched again on PET-MAD alone, about three times as hard and from another seed. In rev-vdW-DF2 its top was over 0.1 eV lower (about 14% of a typical barrier) in 24, and that much higher in 11. Only 10 of the lower ones were converged saddles that lead to the products, and those were at most 0.5 eV lower.", "As a test of the program alone, VASP made r²SCAN+rVV10 single points on the same structures for 1099 steps of smaller fragments without spin. Its barriers differed from our DFT code's by a mean 0.004 eV (0.6% of their mean size), and by at most 0.03."], "outcome": "The top is a saddle that was converged on DFT's forces, with a negative curvature along its mode. DFT relaxations from its two sides gave the structures before and after it. Those could stop at 0.05 eV/Å, so either may be a shelf and no true minimum.", "top_above_the_reactants_eV": {"rev-vdW-DF2": 0.62, "r²SCAN+rVV10": 0.58, "optB88-vdW": 0.69, "RPBE": 0.82, "range": "0.24 eV, 35% of their mean size (0.11 eV without RPBE)"}, "reaction_energy_eV": {"rev-vdW-DF2": -0.41, "r²SCAN+rVV10": -0.57, "optB88-vdW": -0.38, "RPBE": -0.3, "range": "0.27 eV, 65% of their mean size (0.19 eV without RPBE)", "signs": "agree"}, "rates": {"about": "By transition-state theory, at kT/h over the highest in free energy of the top and the two sides, with no tunnelling, diffusion or count of equivalent paths. Where two fragments meet, a constant is per site, and is to be multiplied by both coverages. The adsorbate's atoms vibrate harmonically on a rigid slab, with imaginary modes and those under 50 cm⁻¹ raised to that, which understates the entropy of what is loosely bound.", "°C": [200, 300, 400], "forward": {"rev-vdW-DF2_zero_point_change_to_the_top_eV": -0.09, "rev-vdW-DF2_prefactor_over_the_top_at_300_°C_per_s": "4.2e+12", "log10_rate_constant_per_s": {"rev-vdW-DF2": [7.0, 8.0, 8.7], "r²SCAN+rVV10": [7.4, 8.4, 9.1], "optB88-vdW": [6.2, 7.4, 8.2], "RPBE": [4.8, 6.2, 7.2], "range": [2.6, 2.2, 1.9], "range_without_RPBE": [1.2, 1.0, 0.9]}}, "backward": {"rev-vdW-DF2_zero_point_change_to_the_top_eV": -0.01, "rev-vdW-DF2_prefactor_over_the_top_at_300_°C_per_s": "2.8e+12", "log10_rate_constant_per_s": {"rev-vdW-DF2": [1.5, 3.4, 4.8], "r²SCAN+rVV10": [0.3, 2.5, 3.9], "optB88-vdW": [1.1, 3.1, 4.5], "RPBE": [0.6, 2.7, 4.1], "range": [1.2, 0.9, 0.9], "range_without_RPBE": [1.2, 0.9, 0.9]}}}, "in_rev-vdW-DF2": {"apart": {"cyclo[C(CH2CH3)(O)CHCHCHCH]*": "O to 2 Mo; C to 1 Mo (×2); C to 3 Mo; C to 2 Mo", "CH3CH2C(O)CHCHCHCH*": "C to 3 Mo; H to 1 Mo; C to 1 Mo; C to 2 Mo (×3); O to 3 Mo"}, "along_the_path": {"before": {"eV_against_the_top_on_the_structures_mesh": -0.3, "parting_C8–C10_Å": 1.57, "bonded": "C to 1 Mo (×2); O to 3 Mo; C to 2 Mo (×3)"}, "top": {"eV_against_the_top_on_the_structures_mesh": 0.0, "parting_C8–C10_Å": 1.99, "bonded": "C to 1 Mo (×2); O to 3 Mo; C to 3 Mo; C to 2 Mo (×2)"}, "after": {"eV_against_the_top_on_the_structures_mesh": -0.61, "parting_C8–C10_Å": 2.82, "bonded": "C to 1 Mo (×2); O to 2 Mo; C to 3 Mo; C to 2 Mo (×2); H to 1 Mo"}}, "at_the_top": {"bonds_to_the_slab_Å": {"C8–Mo(s)": [2.29], "O9–Mo(s)": [2.17, 2.25, 2.28], "C10–Mo(s)": [2.27, 2.32, 2.44], "C12–Mo(s)": [2.36, 2.42], "C14–Mo(s)": [2.18], "C16–Mo(s)": [2.32, 2.43]}, "own_bonds_Å": {"C1–C5": 1.53, "C5–C8": 1.52, "C8–O9": 1.42, "C10–C12": 1.51, "C12–C14": 1.49, "C8–C16": 1.5, "C14–C16": 1.49}, "bader_charge_e": -1.81, "bader_charges_e": {"C1": 0.03, "C5": 0.07, "C8": 0.39, "O9": -1.12, "C10": -0.54, "C12": -0.29, "C14": -0.22, "C16": -0.31}, "work_function_eV": {"clean": 4.84, "with_it": 3.91}, "d_band_centre_of_the_bonded_atoms_when_clean_eV": -0.21, "largest_move_of_a_slab_atom_Å": 0.19, "wavenumbers_cm-1": "325i 91 99 140 177 193 235 270 302 347 353 406 443 447 518 533 571 674 712 736 768 800 856 867 899 918 948 1003 1005 1028 1061 1082 1096 1170 1219 1245 1252 1304 1370 1415 1440 1449 2739 2897 2911 2945 2978 2987 3007 3020 3050", "structure_Å": "C1 0.00 0.00 3.89; H2 -0.22 -0.98 3.45; H3 0.18 -0.14 4.97; H4 0.93 0.36 3.43; C5 -1.16 0.97 3.68; H6 -2.07 0.55 4.15; H7 -0.97 1.94 4.17; C8 -1.54 1.24 2.24; O9 -1.64 0.04 1.48; C10 -0.09 2.48 1.67; H11 0.69 2.16 2.38; C12 -0.80 3.77 2.02; H13 -0.31 4.48 2.71; C14 -2.26 3.59 2.22; H15 -2.77 4.16 3.01; C16 -2.64 2.19 1.90; H17 -3.66 1.86 2.25; Mo(s) -1.41 1.72 0.00; Mo(s) -3.20 -0.81 0.05; Mo(s) -0.33 -0.90 0.02; Mo(s) 1.38 1.75 0.03; Mo(s) 0.43 4.25 0.07; Mo(s) -2.25 4.38 0.18; Mo(s) -4.16 1.83 0.04"}}, "run_times": ["a search for a fragment's poses with the learned potential PET-MAD (81 atoms): 700 s on 16 vCPUs (Intel Xeon).", "a search for a step's saddles with the learned potential PET-MAD (81 atoms): 863 s on 16 vCPUs (Intel Xeon).", "rev-vdW-DF2 search for a saddle and its ends in our DFT code, with the learned potential PET-MAD choosing the steps, 2 runs (81 atoms): 405 to 1,495 s each on 16 vCPUs (AMD EPYC, Intel Xeon).", "rev-vdW-DF2 relaxation of a slab in our DFT code (64 atoms): 29 s on 16 vCPUs (AMD EPYC).", "rev-vdW-DF2 single point on a slab in our DFT code, with a search for lower electronic states, 3 runs (64 to 81 atoms): 20 to 291 s each on 16 vCPUs (AMD EPYC).", "r²SCAN+rVV10 single point on a slab in our DFT code, with a search for lower electronic states, 2 runs (64 to 81 atoms): 166 to 536 s each on 16 vCPUs (AMD EPYC, Intel Xeon).", "optB88-vdW single point on a slab in our DFT code, with a search for lower electronic states, 2 runs (64 to 81 atoms): 41 to 100 s each on 16 vCPUs (AMD EPYC).", "RPBE single point on a slab in our DFT code, with a search for lower electronic states, 2 runs (64 to 81 atoms): 45 to 79 s each on 16 vCPUs (AMD EPYC).", "searches for saddles and their ends with a learned potential, and not DFT (81 atoms): 24 s on one shared H100.", "rev-vdW-DF2 force constants of an adsorbate by finite differences in our DFT code, 3 runs (81 atoms): 529 to 1,116 s each on 16 vCPUs (AMD EPYC)."]}